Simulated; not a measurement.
{"formula": "Ca12Al14O33", "space_group": "I-4", "property": "the electronic and static permittivities, Born charges and optical vibrations at Γ", "method": {"name": "the dielectric response, starting from the crystal as relaxed in r²SCANh", "program": "our DFT code", "run_in": "r²SCANh", "as_run": ["Our DFT code calculated the response to a field and the vibrations at Γ by perturbation theory in r²SCANh, for the relaxed crystal. The force constants come from a coarser k-mesh than usual, and are corrected by the change that r²SCAN shows between the two."], "by_quantity": ["birefringence: r²SCANh, of the electrons alone, at long wavelengths; in size", "refractive index: r²SCANh, of the electrons alone, at long wavelengths"], "in_general": "Perturbation theory gives the electronic permittivity and, except in most magnets, the Born charges. Where it can't take the ground state's functional, another stands in. Harmonic vibrations give the ions' part. Against measurements, r²SCAN's electronic permittivity was typically 5% off (HSE06's 2%), at worst 31% high or 66% low, and the top frequency 3%. Across 120 crystals, r²SCAN's static permittivity was typically 4% off below 20, and 21% above. Our DFT code gives the electrons' response and force constants. A repeat uses VASP. Our own scripts take slopes where runs give only forces or Berry phases, impose symmetry and sum rules, find the modes, and apply Gonze and Lee's formulas.", "caveats": ["The real crystal has an extra oxide ion in a sixth of its cages, at random. This is an ordered model of it."]}, "notes": ["Our DFT code calculated the response to a field and the vibrations at Γ by perturbation theory in r²SCANh, for the relaxed crystal. The force constants come from a coarser k-mesh than usual, and are corrected by the change that r²SCAN shows between the two."], "caution": "Some of these results are doubtful; see the notes after them.", "structure": {"cell": {"a": 11.979, "c": 11.882}, "sites": [["Ca", "4e", 0, 0, 0.3212], ["Ca", "4f", 0, 0.5, 0.5144], ["Ca", "8g", 0.1112, 0.2467, 0.1225], ["Ca", "8g", 0.1353, 0.7544, 0.6232], ["Al", "2a", 0, 0, 0], ["Al", "2c", 0, 0.5, 0.25], ["Al", "8g", 0.0164, 0.769, 0.8566], ["Al", "8g", 0.0182, 0.7303, 0.3924], ["Al", "8g", 0.126, 0.2504, 0.6255], ["O", "2b", 0, 0, 0.5], ["O", "8g", 0.0354, 0.1923, 0.7232], ["O", "8g", 0.0374, 0.3078, 0.5247], ["O", "8g", 0.058, 0.5971, 0.341], ["O", "8g", 0.0589, 0.8931, 0.9206], ["O", "8g", 0.0676, 0.3181, 0.9362], ["O", "8g", 0.0689, 0.1939, 0.3067], ["O", "8g", 0.1473, 0.7114, 0.8163], ["O", "8g", 0.1534, 0.7796, 0.4272]], "relaxed_in": "r²SCANh", "starting_structure": "a calculated one from the Alexandria database"}, "values": {"electronic_permittivity": 2.6, "static_permittivity": null, "refractive_index": 1.613, "birefringence": 0.006, "lowest_optical_vibration_at_Γ_in_cm⁻¹": 37, "highest_vibration_at_Γ_without_the_longitudinal_shift_in_cm⁻¹": 943, "highest_vibration_at_Γ_with_the_longitudinal_shift_in_cm⁻¹": 945}, "notes_on_the_results": {"notes": ["Electronic permittivity ε∞, with the ions held: 2.60 in the plane of a and b and 2.61 along c, with a mean of 2.60. Well below the gap and above the vibrations, the mean gives a refractive index of 1.613, and the birefringence is 0.006, with the higher index for a field along c.", "Born charges in e, as means over directions, with their range over an element's sites: Ca +2.17 to +2.26, Al +2.43 to +2.55, O −2.16 to −1.82.", "The static permittivity is too unsure to count as a result. It rests on a polar vibration so soft, at 37 cm⁻¹, that a small error in the forces would change it by more than a fifth. As calculated, the static permittivity would be 19.7 in the plane of a and b and 6.64 along c, with a mean of 15.3. The polar vibrations' mean frequency, weighted by what each adds and taken over inverse squares, is only roughly 45 cm⁻¹.", "Optical vibrations at Γ, without the longitudinal shift, run from 37 to 943 cm⁻¹, and number 174. The lowest one's kinetic energy is 75% O and 20% Ca, and the highest one's 74% O and 26% Al. With the field that a long polar wave brings, the highest frequency in any direction is 945 cm⁻¹."], "on_the_method": {"caveats": ["The static permittivity is too unsure to count as a result. It rests on a polar vibration so soft, at 37 cm⁻¹, that a small error in the forces would change it by more than a fifth."]}}, "run_times": {"this_calculation": ["Our DFT code, r²SCANh DFPT Γ-point phonons with their ground state (59 atoms, 4 k-points): 2.4 h on 32 vCPUs (AMD EPYC).", "Our DFT code, r²SCAN DFPT Γ-point phonons with their ground state, 2 runs (59 atoms): 2.1 min (4 k-points) and 4.7 min (3×3×3 k-mesh) on 16 vCPUs (AMD EPYC).", "Our DFT code, r²SCANh single point (59 atoms, 2×2×2 k-mesh): 49 s on 16 vCPUs (AMD EPYC).", "Our DFT code, r²SCANh DFPT permittivity and Born charges with their ground state (59 atoms, 2×2×2 k-mesh): 42 min on 32 vCPUs (Intel Xeon).", "Together these used 100 vCPU-hours."]}}